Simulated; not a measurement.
{"material": "amorphous SiO₂/largely crystalline HfO₂ with an oxide layer of 75% V and 25% Ca", "family": "dipole layers between amorphous silica and largely crystalline hafnia", "design": {"dopant": "Ca", "codopant": "V", "share": 75}, "added_cations_1e14_per_cm2": {"Ca": 1.81, "V": 5.44}, "method": "Learned potentials made this structure. NEP89 quenched the two films, and PET-MAD relaxed them, and then, with every mass set to 25 u, melted the middle of the stack at 5000 K, held it at 3200 K for 4.5 ps, cooled it to 1400 K in 9 ps and then to 100 K, and relaxed it. r²SCAN at 500 eV (PAW, Γ point, dipole correction) then relaxed it for up to 12 steps, towards 0.12 eV/Å. Atoms tagged 0 stayed where the potentials put them, and those tagged 2 moved as one body. The undoped stacks' and crystalline oxides' values were calculated beforehand in the DFT code, with the same PAW files. A threshold shift is the vacuum step of a blank, which is the same stack with a layer of HfO₂, less this stack's.", "check_against_measurements": "This method missed its check: for six elements, differences between mean shifts were 0.32 V off, where 0.25 was allowed and predicting no change gives 0.44. That supports a large change's direction, and not its size. The other quantities are unchecked. No measured shift was compared for Ca. No measured shift was compared for V.", "limits": "There is no silicon channel, gate metal or fixed charge, and the layer was put at the interface by hand. The potentials have no explicit long-range electrostatics. PET-MAD's energies favour large dipoles more than r²SCAN's do, so it probably exaggerates differences between layers. The slab's free faces can set its gap. The melt's height is fixed by an assumed volume for each oxide, which the added thickness mostly repeats.", "note": "This is one small glass. Its step scatters from glass to glass by 0.6 to 1.2 V, depending on the layer, so only the mean of many is a prediction. A state's shares are as the DFT code divides it among the atoms, and another division would give other shares.", "zero_of_the_shifts": "The blank only adds HfO₂ to HfO₂, which should shift nothing, yet its vacuum step lies 0.26 ± 0.05 V from that of the stack with no layer, for an unknown cause. So the zero of these shifts is unsure by about that much, and those from the blank were mostly more negative than the measured ones.", "threshold_shift_of_all_cells_V": {"mean": -0.392, "standard_error": 0.072, "cells": 125, "mean_from_the_stack_with_no_layer": -0.116}, "left_out_of_the_mean_because": "the gap was under 0.2 eV", "r2SCAN": {"vacuum_step_hafnia_less_silica_eV": -1.836, "slab_gap_eV": 0.069, "highest_filled_state_shares": {"O": 0.18, "Si": 0.0, "Hf": 0.02, "V": 0.79, "Ca": 0.0}, "lowest_empty_state_shares": {"O": 0.2, "Si": 0.0, "Hf": 0.03, "V": 0.76, "Ca": 0.0}, "threshold_shift_V": -0.167, "largest_force_left_eV_per_angstrom": 0.202, "dopants": {"Ca": {"effective_coordination_number": 4.71, "oxygen_bond_angstrom": 2.375, "share_of_its_oxygens_on_Si": 0.67, "share_of_its_oxygens_on_Hf": 0.22}, "V": {"effective_coordination_number": 4.14, "oxygen_bond_angstrom": 1.761, "share_of_its_oxygens_on_Si": 0.29, "share_of_its_oxygens_on_Hf": 0.54}}, "Si_O_Si_bridges": 39, "oxygens_on_one_Si": 18, "O_O_bonds": 1}, "structure_from_the_learned_potentials": {"cell_angstrom": [10.5, 10.5, 30.0], "elements": "O O Si O Si Si Si O O O O Si O O O O O O O Si O Si O Si O Si Si O O Si O Si O O O O O Si O O Si O Si Si O O Si O O O O Si Si O O O Si O Si O O O O O O O O Si O Si Si O Hf O O Hf O Hf O O Hf O Hf O O O O O Hf Hf O O Hf O O O O Hf O O Hf O O O O O O O Hf Hf O O O O Hf O Hf O Hf Hf O O Hf Hf Hf O O Hf O O Hf O Hf O O O O Hf O Hf O O O O O O O V Ca O O O O V Ca O O O V V V O O O O O O O V", "tags": "0111000110110110100101010110110110111100010001011111101100011000100111012211111112222121122112112121121111221221212222211222112122222111221121211111111111111111111111111", "positions_angstrom": [[1.367, 3.552, 9.039], [1.318, 4.915, 11.277], [6.759, 5.04, 9.566], [1.171, 1.296, 13.733], [2.68, 0.043, 7.244], [1.785, 3.06, 7.542], [7.221, 2.867, 5.927], [4.049, 4.588, 15.232], [8.844, 9.059, 10.982], [1.906, 1.447, 7.476], [6.197, 9.87, 11.228], [2.525, 9.338, 11.886], [5.672, 4.278, 8.631], [6.356, 1.522, 13.031], [3.51, 6.156, 12.85], [3.459, 10.0, 8.59], [3.247, 0.276, 12.299], [0.466, 3.497, 6.617], [2.461, 7.602, 8.569], [4.969, 5.111, 19.921], [6.526, 1.433, 5.526], [2.368, 6.924, 13.729], [8.234, 2.994, 7.28], [7.614, 10.072, 10.554], [9.153, 5.465, 6.55], [5.024, 6.791, 12.84], [7.894, 1.56, 12.686], [6.089, 9.77, 6.76], [8.211, 0.987, 11.188], [2.886, 3.527, 14.757], [8.081, 5.749, 8.868], [10.41, 8.836, 10.75], [9.943, 3.22, 10.658], [5.876, 3.805, 6.14], [5.473, 2.512, 16.74], [0.242, 7.273, 10.926], [5.798, 6.128, 10.426], [1.04, 3.475, 10.587], [10.291, 7.312, 7.863], [7.688, 7.738, 7.338], [4.943, 3.433, 7.451], [8.74, 0.843, 13.953], [8.811, 6.591, 7.67], [9.366, 3.856, 6.397], [3.839, 0.305, 6.096], [3.332, 8.591, 10.714], [5.399, 0.698, 6.492], [1.881, 2.323, 11.343], [9.323, 5.377, 12.051], [6.126, 6.051, 11.858], [2.359, 8.526, 13.29], [0.309, 6.004, 11.902], [8.774, 3.968, 11.471], [5.242, 8.067, 8.55], [7.413, 4.017, 10.634], [9.256, 9.367, 15.477], [3.756, 8.474, 9.121], [8.5, 3.417, 5.008], [6.584, 8.789, 7.928], [3.457, 2.629, 13.506], [2.721, 6.988, 15.268], [1.533, 9.385, 6.947], [3.312, 3.668, 7.24], [7.314, 9.8, 8.976], [2.852, 2.572, 16.119], [0.505, 9.265, 9.34], [5.182, 1.82, 7.683], [7.989, 10.192, 14.917], [1.758, 6.168, 17.901], [2.374, 1.684, 12.748], [1.046, 8.33, 8.126], [0.846, 6.52, 13.337], [8.411, 9.502, 23.458], [4.913, 0.438, 24.985], [4.846, 3.905, 21.077], [8.388, 1.291, 18.577], [3.172, 0.803, 19.591], [1.537, 5.125, 19.541], [0.139, 8.967, 19.094], [4.661, 10.352, 17.469], [10.157, 2.753, 20.895], [10.158, 5.37, 23.176], [1.406, 4.251, 23.462], [3.161, 0.114, 23.173], [3.159, 5.362, 23.167], [0.342, 3.006, 16.82], [10.161, 0.119, 23.165], [8.384, 3.985, 21.396], [2.989, 7.849, 20.849], [6.66, 6.838, 24.558], [1.408, 0.436, 24.986], [4.577, 0.383, 14.884], [4.985, 10.294, 19.548], [1.406, 2.878, 24.936], [3.081, 8.697, 19.042], [10.061, 4.445, 19.546], [4.905, 2.88, 24.94], [2.684, 7.661, 17.173], [3.158, 2.836, 22.98], [6.218, 6.044, 20.327], [6.653, 2.387, 20.945], [8.408, 5.69, 24.992], [1.094, 8.777, 16.539], [1.193, 6.73, 20.752], [9.332, 7.385, 17.374], [1.452, 9.252, 21.271], [10.159, 8.093, 22.979], [6.659, 8.091, 22.975], [6.841, 7.941, 20.808], [10.16, 6.84, 24.564], [4.91, 5.688, 24.981], [4.822, 8.908, 21.238], [10.161, 2.843, 22.978], [7.163, 3.589, 19.381], [3.16, 6.835, 24.555], [3.16, 8.087, 22.971], [10.161, 1.586, 24.56], [6.661, 0.119, 23.168], [6.661, 1.584, 24.563], [3.104, 2.369, 20.897], [1.512, 3.964, 21.318], [8.411, 0.436, 24.986], [1.41, 9.501, 23.457], [3.16, 1.585, 24.564], [10.135, 8.091, 20.849], [4.937, 1.307, 21.182], [8.409, 8.132, 24.931], [5.426, 10.213, 13.017], [4.909, 8.13, 24.929], [8.412, 2.878, 24.933], [4.909, 4.247, 23.461], [6.661, 5.366, 23.17], [8.41, 4.253, 23.463], [1.302, 1.432, 21.166], [5.724, 6.507, 14.304], [8.443, 9.143, 21.332], [1.412, 8.13, 24.93], [4.911, 9.501, 23.457], [6.396, 8.898, 19.239], [1.295, 0.131, 19.536], [1.412, 5.689, 24.987], [6.966, 9.4, 14.006], [6.655, 2.84, 22.982], [8.797, 10.081, 17.869], [7.089, 0.424, 16.094], [5.087, 4.481, 18.44], [4.826, 8.349, 12.808], [1.72, 2.376, 17.416], [0.681, 9.747, 14.392], [8.459, 1.507, 20.725], [10.349, 1.608, 19.159], [1.566, 0.692, 17.527], [4.665, 6.905, 16.939], [6.547, 3.69, 17.493], [10.212, 2.919, 14.607], [6.443, 1.159, 19.164], [6.556, 4.886, 16.199], [1.488, 4.143, 14.408], [5.366, 0.79, 16.28], [5.139, 5.797, 15.748], [9.911, 8.831, 17.249], [0.906, 9.689, 11.747], [2.327, 3.26, 18.962], [8.651, 6.72, 20.474], [7.954, 5.426, 18.183], [3.559, 5.955, 20.09], [8.541, 3.065, 12.821], [8.002, 2.774, 17.206], [8.341, 5.092, 19.7]]}, "structure_after_r2SCAN": {"cell_angstrom": [10.5, 10.5, 30.0], "elements": "O O Si O Si Si Si O O O O Si O O O O O O O Si O Si O Si O Si Si O O Si O Si O O O O O Si O O Si O Si Si O O Si O O O O Si Si O O O Si O Si O O O O O O O O Si O Si Si O Hf O O Hf O Hf O O Hf O Hf O O O O O Hf Hf O O Hf O O O O Hf O O Hf O O O O O O O Hf Hf O O O O Hf O Hf O Hf Hf O O Hf Hf Hf O O Hf O O Hf O Hf O O O O Hf O Hf O O O O O O O V Ca O O O O V Ca O O O V V V O O O O O O O V", "tags": "0111000110110110100101010110110110111100010001011111101100011000100111012211111112222121122112112121121111221221212222211222112122222111221121211111111111111111111111111", "positions_angstrom": [[1.367, 3.552, 9.039], [1.361, 4.74, 11.311], [6.822, 4.951, 9.577], [1.296, 0.985, 13.835], [2.68, 0.043, 7.244], [1.785, 3.06, 7.542], [7.221, 2.867, 5.927], [3.958, 4.332, 15.285], [8.887, 8.897, 10.906], [1.906, 1.447, 7.476], [6.247, 9.633, 11.262], [2.577, 9.196, 11.922], [5.672, 4.278, 8.631], [6.413, 1.219, 13.186], [3.574, 5.907, 12.966], [3.459, 10.0, 8.59], [3.332, 0.101, 12.329], [0.466, 3.497, 6.617], [2.461, 7.602, 8.569], [5.116, 4.182, 20.071], [6.526, 1.433, 5.526], [2.43, 6.754, 13.758], [8.234, 2.994, 7.28], [7.647, 9.925, 10.58], [9.153, 5.465, 6.55], [5.13, 6.426, 12.974], [7.94, 1.368, 12.807], [6.089, 9.77, 6.76], [8.234, 0.8, 11.298], [2.874, 3.213, 14.816], [8.081, 5.749, 8.868], [10.47, 8.713, 10.754], [9.998, 3.011, 10.714], [5.876, 3.805, 6.14], [5.608, 1.562, 17.012], [0.301, 7.135, 10.919], [5.929, 6.017, 10.52], [1.084, 3.311, 10.606], [10.291, 7.312, 7.863], [7.688, 7.738, 7.338], [4.943, 3.433, 7.451], [8.829, 0.724, 14.083], [8.811, 6.591, 7.67], [9.366, 3.856, 6.397], [3.839, 0.305, 6.096], [3.424, 8.507, 10.73], [5.399, 0.698, 6.492], [1.897, 2.126, 11.359], [9.371, 5.214, 12.018], [6.149, 5.661, 11.924], [2.485, 8.351, 13.311], [0.358, 5.856, 11.904], [8.817, 3.781, 11.496], [5.242, 8.067, 8.55], [7.516, 3.866, 10.552], [9.704, 9.186, 15.521], [3.756, 8.474, 9.121], [8.5, 3.417, 5.008], [6.584, 8.789, 7.928], [3.453, 2.458, 13.494], [2.683, 6.87, 15.322], [1.533, 9.385, 6.947], [3.312, 3.668, 7.24], [7.314, 9.8, 8.976], [3.012, 2.137, 16.097], [0.505, 9.265, 9.34], [5.182, 1.82, 7.683], [8.334, 9.848, 14.909], [1.924, 5.263, 18.025], [2.406, 1.451, 12.767], [1.046, 8.33, 8.126], [0.927, 6.319, 13.34], [8.524, 8.48, 23.582], [5.026, -0.584, 25.109], [4.967, 2.932, 21.189], [8.439, 0.519, 18.627], [3.297, -0.12, 19.631], [1.605, 4.226, 19.677], [0.117, 8.163, 19.238], [4.871, 9.406, 17.55], [10.263, 1.81, 20.969], [10.271, 4.348, 23.3], [1.519, 3.229, 23.586], [3.274, -0.908, 23.297], [3.272, 4.339, 23.291], [0.616, 2.478, 17.067], [10.274, -0.903, 23.289], [8.496, 3.047, 21.529], [3.104, 6.937, 20.97], [6.774, 5.815, 24.682], [1.522, -0.586, 25.11], [4.677, -0.247, 14.992], [5.093, 9.291, 19.604], [1.519, 1.856, 25.06], [3.185, 7.812, 19.168], [10.214, 3.517, 19.709], [5.018, 1.858, 25.064], [2.798, 6.819, 17.333], [3.271, 1.814, 23.104], [6.447, 4.988, 20.558], [6.756, 1.371, 21.052], [8.521, 4.668, 25.116], [1.238, 8.155, 17.007], [1.31, 5.833, 20.853], [9.343, 6.734, 17.053], [1.577, 8.33, 21.393], [10.272, 7.071, 23.103], [6.772, 7.069, 23.099], [6.993, 6.945, 20.915], [10.273, 5.818, 24.688], [5.023, 4.666, 25.105], [4.935, 7.954, 21.386], [10.274, 1.821, 23.102], [7.303, 2.47, 19.458], [3.274, 5.813, 24.679], [3.273, 7.065, 23.095], [10.274, 0.564, 24.684], [6.774, -0.904, 23.292], [6.774, 0.562, 24.687], [3.235, 1.404, 20.982], [1.653, 3.0, 21.45], [8.524, -0.586, 25.11], [1.523, 8.479, 23.581], [3.273, 0.562, 24.688], [10.247, 7.216, 20.945], [5.015, 0.334, 21.307], [8.522, 7.11, 25.055], [5.644, 9.838, 13.139], [5.022, 7.107, 25.053], [8.525, 1.856, 25.057], [5.022, 3.225, 23.585], [6.774, 4.344, 23.294], [8.523, 3.231, 23.587], [1.399, 0.478, 21.157], [5.879, 6.019, 14.372], [8.526, 8.201, 21.488], [1.525, 7.108, 25.054], [5.024, 8.479, 23.581], [6.426, 7.796, 19.338], [1.396, -0.739, 19.474], [1.525, 4.667, 25.111], [7.377, 9.102, 13.865], [6.768, 1.817, 23.106], [8.756, 9.216, 17.989], [7.314, -0.275, 16.165], [5.29, 3.675, 18.569], [5.024, 7.99, 12.922], [2.03, 1.798, 17.47], [1.579, 9.629, 15.193], [8.614, 0.572, 20.853], [10.421, 0.705, 19.168], [1.81, 0.099, 17.462], [4.752, 6.208, 17.074], [6.822, 2.986, 17.613], [10.199, 2.541, 14.862], [6.618, 0.053, 19.386], [6.502, 4.043, 16.162], [1.427, 3.788, 14.625], [5.567, -0.007, 16.427], [5.328, 5.213, 15.804], [9.944, 8.178, 17.24], [0.993, 9.529, 11.722], [2.598, 2.439, 19.104], [8.832, 5.852, 20.52], [7.974, 4.457, 18.292], [3.746, 5.069, 20.297], [8.524, 2.905, 12.854], [8.22, 1.998, 17.194], [8.375, 4.152, 19.869]]}, "run_times": ["melt and quench of 2 cells with the learned potential PET-MAD, 64 runs (169 atoms): 3,159 to 12,857 s each on 4 vCPUs (AMD EPYC, Intel Xeon).", "r²SCAN relaxation, 128 runs (169 atoms): 112 to 1,063 s each on 16 vCPUs (AMD EPYC, Intel Xeon).", "HSE06 single point, 4 runs (169 atoms): 953 to 1,256 s each on 16 vCPUs (AMD EPYC, Intel Xeon)."]}